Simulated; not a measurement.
{"material": "amorphous Hf₅₈Zr₄₂ oxide", "family": "amorphous high-κ oxides", "design": {"base": "Hf", "second": "Zr", "second_percent": 42, "third": null, "third_percent": 0, "fourth": null, "fourth_percent": 0, "nitrogen": 0}, "nominal_atomic_percent": {"Hf": 19.33, "O": 66.67, "Zr": 14.0}, "method": "The learned potential PET-MAD-S 1.6 cooled 6 melts of about 100 atoms (starting temperature 4000 to 4500 K) at 88 to 99 K/ps, with its pressure corrected to DFT's, to 45% of their starting temperature, and then to 300 K in a few ps. r²SCAN+rVV10 then relaxed each glass's atoms and volume at 0 K. Springs kept the hot anions from pairing. So fast a quench leaves more disorder than a real glass has, and the composition may really crystallise or unmix. VASP then calculated the cells in r²SCAN+rVV10 at one k-point, without spin. A cell counts as relaxed if no force is over 0.15 eV/Å. A learned potential proposes how the ions follow a strain or a field, and directions in which it slides are pinned. That can leave one cell's modulus a fifth too high. The moduli are Voigt's averages, an upper bound. Neighbours are counted within 1.32 times the cation's usual distance to its three nearest anions, and their means are over the cations. The mean bond length averages each kind of bond's median. The formation energy is from the elements' crystals and molecules, whose runs had their own cutoff and k-meshes, with no correction. The electrons' responses are plain r²SCAN's. The spectrum is of independent electrons on a finer mesh, with the empty bands raised by HSE06's shift. Tauc's line is fitted where α is 30,000 to 200,000 per cm, and no gap is given where it ends well below the cells' lowest transitions. The index is at 633 nm, from ε∞ in a finite field, with that spectrum's dispersion.", "check_against_measurements": {"summary": "Against measurements on dense films and bulk glasses of oxides and oxynitrides, this method's mean error, and its root-mean-square error in a change, were: density 1% low and 5% (45 cases); Young's modulus 18% low and 21% (29 cases); index 1% high and 3% (34 cases); dielectric constant κ 3% low and 37% (76 cases); Tauc gap 13% low and 23% (31 cases, and 1 with no value). Over amorphous materials of all sorts, they were 1% high and 2% for 50 bond lengths, and 1% high and 13% for 53 coordination numbers. No formation energy or thermal conductivity was compared.", "properties": {"density": {"bar": "met", "least_change_taken_as_resolved": "12%"}, "Young's modulus": {"bar": "missed, with an error in a change of 21% (23% among films), against a bar of 11% and 64% for predicting no change", "least_change_taken_as_resolved": "26%"}, "refractive index": {"bar": "missed, with an error in a change of 4.1% among films, against a bar of 3.5% and 19% for predicting no change", "least_change_taken_as_resolved": "7%"}, "dielectric constant κ": {"bar": "missed, with an error in a change of 37% (45% among films), against a bar of 15% and 90% for predicting no change", "least_change_taken_as_resolved": "57%"}, "Tauc gap": {"bar": "missed, with an error in a change of 23%, against a bar of 9% and 39% for predicting no change", "least_change_taken_as_resolved": "26%"}, "mean bond length": {"bar": "missed, with an error in a change of 2.7% among films, against a bar of 2% and 22% for predicting no change", "least_change_taken_as_resolved": "4%"}, "mean coordination number": {"bar": "missed, with an error in a change of 13% (15% among films), against a bar of 10% and 69% for predicting no change", "least_change_taken_as_resolved": "17%"}}}, "known_limit": "In the comparison with measurements, five of nine films with much La or Zr had a calculated κ of 1.6 to 1.8 times the measured one, though two of LaLuO₃ had a third too little. So a rise in κ that comes from adding either may not be real.", "density_g_per_cm3": {"mean": 7.75, "standard_error": 0.159, "cells": 6}, "youngs_modulus_gpa": {"mean": 143.754, "standard_error": 10.982, "cells": 6}, "refractive_index": {"mean": 2.151, "standard_error": 0.025, "cells": 4}, "static_dielectric_constant": {"mean": 21.699, "standard_error": 1.932, "cells": 4}, "tauc_gap_ev": {"mean": 5.173, "standard_error": 0.066, "cells": 4}, "mean_coordination": {"mean": 6.505, "standard_error": 0.103, "cells": 6}, "mean_bond_length_angstrom": {"mean": 2.119, "standard_error": 0.007, "cells": 6}, "formation_energy_ev_per_atom": {"mean": -3.696, "standard_error": 0.008, "cells": 6}, "reuss_lower_bound_on_youngs_modulus_gpa": 130.813, "neighbours": {"Hf": {"O": {"number": 6.431, "median_distance_angstrom": 2.105}}, "O": {"Hf": {"number": 1.865, "median_distance_angstrom": 2.105}, "Zr": {"number": 1.388, "median_distance_angstrom": 2.137}}, "Zr": {"O": {"number": 6.607, "median_distance_angstrom": 2.137}}}, "spectrum": {"note": "Near and below the gap it includes the defect states that so fast a quench leaves.", "photon_energy_ev": [4.2, 4.7, 5.2, 5.7, 6.2, 6.7, 7.2, 7.7, 8.2], "epsilon_2": [0.0, 0.001, 0.044, 0.388, 1.308, 2.838, 4.182, 5.196, 5.729]}, "notes_on_the_results": {"remarks": ["HSE06's highest filled and lowest empty levels at Γ, which may be a defect's, lie 5.23, 5.10, 5.09, 4.75 eV apart in the cells. It puts the six levels on each side of the gap 1.13 eV further apart, on average, than r²SCAN does.", "Tauc's line is fitted to the cells' mean r²SCAN spectrum of independent electrons, raised by that much, where α is 30,000 to 200,000 cm⁻¹. α first reaches 10,000 cm⁻¹ at 5.35 eV and 100,000 cm⁻¹ at 6.05 eV.", "The cells' own indices are 2.148, 2.129, 2.104, 2.219, and those cells' mean density is 7.908 g/cm³."]}, "run_times": ["melt and quench on the learned potential PET-MAD-S 1.6, 6 runs (99 to 102 atoms): 8,574 to 9,291 s each on 4 vCPUs (AMD EPYC).", "r²SCAN+rVV10 relaxation in VASP, 6 runs (99 to 102 atoms): 286 to 552 s each on 16 vCPUs (AMD EPYC, Intel Xeon).", "r²SCAN response to a field in VASP, 4 runs (99 to 102 atoms): 1,905 to 2,438 s each on 16 vCPUs (AMD EPYC).", "r²SCAN+rVV10 force constants in VASP, 4 runs (99 to 102 atoms): 473 to 1,172 s each on 16 vCPUs (AMD EPYC, Intel Xeon).", "r²SCAN+rVV10 elastic constants in VASP, 6 runs (99 to 102 atoms): 878 to 1,940 s each on 16 vCPUs (AMD EPYC, Intel Xeon).", "HSE06 levels in VASP, 4 runs (99 to 102 atoms): 222 to 443 s each on 16 vCPUs (AMD EPYC).", "r²SCAN optical spectrum in VASP, 4 runs (99 to 102 atoms): 551 to 805 s each on 16 vCPUs (AMD EPYC, Intel Xeon)."]}